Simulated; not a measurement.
{"formula": "SrLaGaO4", "space_group": "I4mm", "property": "Pockels effect", "method": {"name": "r²SCAN perturbation theory for χ⁽²⁾, the Raman tensors, the Born charges and the vibrations at Γ, in a clamped cell at 0 K and at low optical frequency", "program": "The DFT code, with our own scripts for combining those by Veithen, Gonze and Ghosez's formula", "known_error": "In our tests on ten bulk crystals with gaps over 1.5 eV in r²SCAN, a main entry was typically 16% from the measured one and 0.6 to 1.3 times it, but three or four times off against films of AlN and GaN, and other entries were rougher."}, "notes": ["r is in Voigt's notation, with x, y and z along a, b and c. Symmetry gives the entries that aren't listed, and all change sign in the inverted crystal.", "Each largest value is over all polarisations of the light and directions of the field. The field's sense, which isn't given, is the one that makes r positive, and its parts' signs follow that.", "A field E changes the refractive index n by −n³rE/2.", "The remaining notes are on the crystal's structure and ground state.", "The gap in r²SCAN is typically 20 to 30% too narrow, by our tests."], "structure": {"cell": {"a": 3.849, "c": 12.575}, "sites": [["Sr", "2a", 0, 0, 0], ["La", "2a", 0, 0, 0.2836], ["Ga", "2a", 0, 0, 0.6353], ["O", "2a", 0, 0, 0.4739], ["O", "2a", 0, 0, 0.8068], ["O", "4b", 0, 0.5, 0.147]], "relaxed_in": "r²SCAN", "starting_structure": "a calculated one from the Materials Project"}, "values": {"largest_r_pm_per_V": 3.2, "largest_n3r_pm_per_V": 28.7, "largest_n3r_over_the_permittivity_along_the_field_pm_per_V": 1.38, "of_the_largest_r": {"light_polarised": "along c", "field": "along c", "electrons_part_pm_per_V": 0.4, "ions_part_pm_per_V": 2.8, "clamped_permittivity_along_the_field": 20.8, "vibrations_that_give_most": [{"frequency_cm-1": 259, "part_pm_per_V": 2.54, "kinetic_energy": "81% on O"}]}, "r_pm_per_V": {"r33": -3.2, "r51": 1.51, "r13": 1.48}, "electrons_parts_pm_per_V": {"r33": -0.4, "r51": 0.42, "r13": 0.44}, "ions_parts_pm_per_V": {"r33": -2.8, "r51": 1.09, "r13": 1.05}, "refractive_indices_for_light_polarised": {"across c": 2.039, "along c": 2.078}}, "measured": ["Measured on SrLaGaO4 (alloy, I4/mmm): refractive index 2.0189 (in the basal plane, ellipsometry at 488 nm).", "Measured on SrLaGaO4 (alloy, I4/mmm): refractive index 2.053 (along c, ellipsometry at 488 nm)."], "ground_state": {"method": "r²SCAN", "program": "dft", "energy_above_hull_meV_per_atom": 0, "magnetic_order": "none"}, "notes_on_the_results": {"notes": ["The electrons' response keeps r²SCAN's own gap, which is about 3.8 eV on its k-mesh, though a mesh can miss the band edges. The cell is clamped, as above its acoustic resonances, so the part that a piezoelectric strain adds is left out.", "The product n³r is largest for about the same light and field as r.", "The ratio of n³r to the clamped permittivity along the field is largest for about the same light and field as r."]}, "run_times": {"this_property": ["r²SCAN DFPT Raman tensors and χ⁽²⁾ with their ground state (7 atoms, 4×4×4 k-mesh, 6×6×6 k-mesh for the density and further k-points of its own for the field's response): 17 s on 16 vCPUs (AMD EPYC).", "r²SCAN DFPT Γ-point phonons, permittivity and Born charges with their ground state (7 atoms, 100 k-points, further k-points of its own for the field's response): 29 s on 4 vCPUs (AMD EPYC).", "Together these used 6.5 vCPU-minutes."]}}